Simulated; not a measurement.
{"formula": "Na2NiPdF8", "space_group": "Cmmm", "property": "electric field gradients and quadrupole couplings", "method": {"name": "r²SCAN+U (U = 2.4 eV on Ni)", "program": "our DFT code", "known_error": "In our tests on 74 crystals, none a known magnet or with a U, 83 quadrupole couplings lay typically 10% from the measured ones, but small ones can be far off, and in four salts with nearly degenerate d orbitals Fe's Mössbauer splittings were mostly 1.6 to 3 times too large."}, "notes": ["The gradients are for atoms at rest. Vzz is the tensor's principal value of largest size. A coupling is the size of eQVzz/h, for the isotope's tabulated quadrupole moment Q (Stone, IAEA, INDC(NDS)-0833, 2021). A site's number counts its element's sites in the structure's order.", "The gradient at Ni is less sure than the known error says. In our repeats of gradients over 0.3 × 10²¹ V/m² that passed our other checks, our DFT code's and VASP's sizes differed by over a quarter at 17 of 48 sites of Ni and 12 of 44 of Ir, against 4% of all others.", "The gradients are those of the magnetic state, whose order, uneven filling of the orbitals or slight distortion can give a site a gradient or an asymmetry that the structure's symmetry forbids. Where it makes a site's atoms differ, the largest is given. An NQR line leaves out the hyperfine field of that order, which would split it.", "The remaining notes are on the crystal's structure and ground state.", "In our tests on five chlorides and bromides, the gap in r²SCAN with a U was up to 1.5 eV too narrow. We have tested no fluoride, whose gap may be several eV too narrow.", "r²SCAN+U can choose the wrong magnetic order, or give one to a crystal that really has none."], "caution": "The crystal's structure or ground state is in some doubt; see the notes after the results.", "values": {"sites": {"Na": {"Vzz_1e21_V_per_m2": 1.17, "asymmetry": 0.59, "Vzz_axis": "along b (towards a neighbouring F)", "isotope": "23Na", "quadrupole_coupling_size_MHz": 2.95, "highest_NQR_line_MHz": 1.56}, "Ni": {"Vzz_1e21_V_per_m2": -14.8, "asymmetry": 0.05, "isotope": "61Ni", "quadrupole_coupling_size_MHz": 57.9, "highest_NQR_line_MHz": 29.0}, "Pd": {"Vzz_1e21_V_per_m2": null}, "F1": {"Vzz_1e21_V_per_m2": 8.62, "asymmetry": 0.02}, "F2": {"Vzz_1e21_V_per_m2": 22.7, "asymmetry": 0.04}, "F3": {"Vzz_1e21_V_per_m2": 20.6, "asymmetry": 0.4}}}, "structure": {"cell": {"a": 6.84, "b": 7.207, "c": 6.385}, "sites": [["Na", "4k", 0, 0, 0.2403], ["Ni", "2b", 0.5, 0, 0], ["Pd", "2c", 0.5, 0, 0.5], ["F", "4g", 0.2246, 0, 0], ["F", "4h", 0.221, 0, 0.5], ["F", "8n", 0, 0.3246, 0.2719]], "relaxed_in": "r²SCAN+U (U = 2.4 eV on Ni)", "starting_structure": "a calculated one from the Alexandria database"}, "ground_state": {"method": "r²SCAN+U", "program": "our DFT code", "energy_above_hull_meV_per_atom": 76, "magnetic_order": "ferromagnetic", "kind_of_order_is_decided_in_this_method": false}, "notes_on_the_results": {"notes": ["In 10²¹ V/m², Vzz comes out as −5.4 (asymmetry 0.55) at Pd. That isn't given as a value, since it's what is left of large parts that cancel, on which our codes have disagreed.", "The remaining notes are on the crystal's structure and ground state.", "The magnetic order is undecided, since the lowest states are too close to rank with confidence."]}, "run_times": {"this_property": ["Our DFT code, r²SCAN+U single point with electric field gradients (12 atoms, 256 k-points, spin-polarised): 57 s on 4 vCPUs (Intel Xeon)."]}}